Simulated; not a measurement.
{"formula": "Mn3Ir", "space_group": "Pm-3m", "property": "shifts of the vibrations at Γ with pressure", "method": {"name": "harmonic modes at Γ, from force constants by displacements in r²SCAN, in cells with 2% less and more volume, with the shape and atoms relaxed, in the same magnetic order", "program": "The DFT code, with our own scripts for the modes and their slopes", "known_error": "In our only test on a metal, Sb, the slope was nearly twice the measured one, while in 14 insulators without moments, half of 62 measured slopes, all under 10 cm⁻¹ per GPa, were met within 0.4."}, "notes": ["A Grüneisen parameter is −d ln ν/d ln V, and a slope is that times the frequency over the bulk modulus, both at zero pressure and 0 K.", "In our tests, two codes' Grüneisen parameters differed by up to 0.15 for lines above 170 cm⁻¹, and mostly by up to 0.4 for those from 90 to 150, and none under 90 was compared. For a line near 90 cm⁻¹ that pressure softens fast, they were −5.9 and −4.4.", "The magnetic order lowers the symmetry, and so splits some lines. Their means are given.", "The k-points can move a metal's low modes far: in our tests a denser mesh raised one by half in one metal, and made a large imaginary one real in another.", "The values leave out spin–orbit coupling.", "The remaining notes are on the crystal's structure and ground state.", "r²SCAN can give a metal moments that are too large, or that the real one lacks, and can choose the wrong order.", "r²SCAN's large moments on Mn made several metals' volumes over 5% too large in our tests."], "caution": "Some of these results are doubtful; see the notes after them.", "values": {"highest_mode_slope_cm-1_per_GPa": 2.8, "highest_mode_gruneisen_parameter": 1.49, "least_gruneisen_parameter_of_modes_from_50_cm-1": 1.49, "modes": [{"frequency_cm-1": 166, "symmetry": "T1u", "allowed_in": "infrared", "gruneisen_parameter": 1.6, "slope_cm-1_per_GPa": 1.9, "kinetic_energy_and_motion": "Mn 58%, Ir 42%"}, {"frequency_cm-1": 199, "symmetry": "T2u", "allowed_in": "neither Raman nor infrared", "gruneisen_parameter": 1.89, "slope_cm-1_per_GPa": 2.7, "kinetic_energy_and_motion": "Mn 100%"}, {"frequency_cm-1": 265, "symmetry": "T1u", "allowed_in": "infrared", "gruneisen_parameter": 1.49, "slope_cm-1_per_GPa": 2.8, "kinetic_energy_and_motion": "Mn 96%"}], "bulk_modulus_GPa": 142}, "structure": {"cell": {"a": 3.817}, "sites": [["Mn", "3c", 0, 0.5, 0.5], ["Ir", "1a", 0, 0, 0]], "relaxed_in": "r²SCAN", "starting_structure": "a calculated one from the Alexandria database"}, "ground_state": {"method": "r²SCAN", "program": "dft", "energy_above_hull_meV_per_atom": 0, "magnetic_order": "ferrimagnetic"}, "notes_on_the_results": {"notes": ["If it's really a metal, free electrons largely hide the infrared lines.", "A separate calculation of its harmonic spectrum, by frozen waves, found no imaginary mode at its own wavevectors.", "The remaining notes are on the crystal's structure and ground state.", "A non-collinear magnetic order, of which none was calculated, is likely to be lower.", "In its magnetic order, a distortion strains the crystal by up to 2.3%, which is averaged out in the structure that is given."]}, "run_times": {"this_property": ["r²SCAN relaxation in a fixed cell, 7 runs (4 atoms, 3,718 k-points, spin-polarised, 1 step): 21 to 58 s each on 16 vCPUs (AMD EPYC), summing to 4.0 min.", "r²SCAN finite-difference Γ-point phonons with their ground state, 3 runs (4 atoms, 3,456 k-points, spin-polarised): 1.7 to 4.8 min each on 16 vCPUs, summing to 9.6 min.", "Together these used 3.6 vCPU-hours."]}}